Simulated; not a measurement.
{"formula": "CaI2·4H2O", "space_group": "P2_1/c", "property": "electric field gradients and quadrupole couplings", "method": {"name": "r²SCAN+rVV10", "program": "dft", "known_error": "In our tests on 74 crystals, 83 quadrupole couplings of various elements lay typically 10% from the measured ones, and within 25% four times in five, though small ones can be far off."}, "notes": ["The gradients are for atoms at rest. Vzz is the tensor's principal value of largest size. A coupling is the size of eQVzz/h, for the isotope's tabulated quadrupole moment Q (Stone, IAEA, INDC(NDS)-0833, 2021). A site's number counts its element's sites in the structure's order.", "Spin–orbit coupling is left out, which can move the gradients at and beside I. In our tests it moved some heavy elements' by next to nothing, and Bi's in Bi₂Se₃ by over half.", "Our tests had no ²H. Where water or a CH₃, NH₃ or NH₄ group turns, a measured coupling is an average, and can be far smaller.", "The remaining notes are on the crystal's structure and ground state.", "Another structure of this formula may hold other molecules, as an isomer does, and then isn't a form of the same compound.", "In a crystal of molecules, the gap in r²SCAN+rVV10 was typically 35 to 45% narrower than by G₀W₀ in our tests.", "With spin–orbit coupling a gap in r²SCAN+rVV10 is usually too narrow, so it needn't be nearer the real one than the gap without."], "caution": "The crystal's structure or ground state is in some doubt; see the notes after the results.", "values": {"sites": {"Ca": {"Vzz_1e21_V_per_m2": 4.0, "asymmetry": 0.36, "isotope": "43Ca", "quadrupole_coupling_size_MHz": 3.95, "highest_NQR_line_MHz": 0.835}, "O1": {"Vzz_1e21_V_per_m2": -14.8, "asymmetry": 0.75, "isotope": "17O", "quadrupole_coupling_size_MHz": 9.19, "highest_NQR_line_MHz": 2.53}, "O2": {"Vzz_1e21_V_per_m2": -14.8, "asymmetry": 0.74, "isotope": "17O", "quadrupole_coupling_size_MHz": 9.19, "highest_NQR_line_MHz": 2.54}, "H1": {"Vzz_1e21_V_per_m2": 3.83, "asymmetry": 0.13, "isotope": "2H", "quadrupole_coupling_size_MHz": 0.265, "highest_NQR_line_MHz": 0.207}, "H2": {"Vzz_1e21_V_per_m2": 3.82, "asymmetry": 0.13, "isotope": "2H", "quadrupole_coupling_size_MHz": 0.264, "highest_NQR_line_MHz": 0.206}, "H3": {"Vzz_1e21_V_per_m2": 3.9, "asymmetry": 0.13, "isotope": "2H", "quadrupole_coupling_size_MHz": 0.269, "highest_NQR_line_MHz": 0.21}, "H4": {"Vzz_1e21_V_per_m2": 3.85, "asymmetry": 0.13, "isotope": "2H", "quadrupole_coupling_size_MHz": 0.266, "highest_NQR_line_MHz": 0.208}, "I": {"Vzz_1e21_V_per_m2": 7.64, "asymmetry": 0.4, "Vzz_axis": "at 36° to the line to its nearest atom, an H", "isotope": "127I", "quadrupole_coupling_size_MHz": 127, "highest_NQR_line_MHz": 37.0}}}, "structure": {"cell": {"a": 6.759, "b": 7.669, "c": 9.221, "beta": 109.72}, "sites": [["Ca", "2a", 0, 0, 0], ["O", "4e", -0.0035, -0.0012, 0.7461], ["O", "4e", 0.2383, 0.2298, 0.0585], ["H", "4e", 0.1033, 0.5575, 0.8421], ["H", "4e", 0.0992, 0.5548, 0.207], ["H", "4e", 0.3252, 0.2566, -0.004], ["H", "4e", 0.3357, 0.2429, 0.1635], ["I", "4e", 0.3492, 0.7149, 0.0889]], "relaxed_in": "r²SCAN+rVV10", "starting_structure": "a guess, made by putting other elements into another crystal's structure, and relaxing or resizing it with learned potentials"}, "ground_state": {"method": "r²SCAN+rVV10", "program": "dft", "energy_above_hull_meV_per_atom": 7, "magnetic_order": "none"}, "notes_on_the_results": {"notes": ["By Löwdin's projections, I's p orbital along the axis of Vzz holds 1.81 electrons, and the two across it 1.87 each on average. These counts move charge from anions to cations, so they compare only between sites with like neighbours, and to about 0.03 electron. In our tests an imbalance of under 0.2 electron followed the gradient poorly.", "The remaining notes are on the crystal's structure and ground state.", "The crystal's relaxation moved far from the starting structure.", "Another structure of this formula, one built by analogy with a form of CaO₄H₈Cl₂, in space group P-1, lies 7 meV per atom below the crystal."]}, "run_times": {"this_property": ["r²SCAN+rVV10 single point with electric field gradients (30 atoms, 90 k-points): 18 s on 16 vCPUs (Intel Xeon).", "r²SCAN+rVV10 single point (30 atoms, 90 k-points): 19 s on 16 vCPUs (Intel Xeon).", "Together these used 9.9 vCPU-minutes."]}}